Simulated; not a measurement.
{"formula": "LaMg2NbN4", "space_group": "Pmn2_1", "property": "point defect", "of": {"defect": "C on N's site", "site": ["N", "2a", 0, 0.1352, 0.5322]}, "method": {"name": "DD-RSH-CAM supercell at one k-point, with the atoms held where r²SCAN left them after a search in PBEsol, and corrected for its size", "program": "VASP 6.6.1, with our DFT code for the band gap and the permittivities, and pydefect 0.10.1 for the correction", "known_error": "Four deep acceptors' levels were 0.4 to 1.2 eV deeper than measured."}, "notes": ["VASP then ran DD-RSH-CAM on six of the defect's structures and on the perfect cell, with the atoms held. Those are the states that were stable in r²SCAN or might become so, and the hybrid hasn't tested any other charge. The valence-band top is the perfect cell's highest level, moved by r²SCAN's step from its k-point to the true top, and the gap of 4.0 eV is DD-RSH-CAM's by our DFT code. DD-RSH-CAM's share of exact exchange falls from 100% at short range to 18% at long range, which is the inverse of the crystal's electronic permittivity, and is half way between at 0.4 Å. Where a band edge is made of d levels whose shell isn't full, DD-RSH-CAM's gap can be far too wide: by 1 to 3 eV in the monoxides from MnO to NiO (Liu et al., 2020, J. Phys.: Condens. Matter 32, 015502). In our tests it is 0.7 eV too wide in TiO₂, whose shell is empty, and in LiCoO₂, whose cobalt has no moment, it is 6.5 eV where HSE06 gives 4.2.", "The remaining notes are on the crystal's structure and ground state.", "The gap in r²SCAN is typically 20 to 30% too narrow, by our tests."], "caution": "Some of these results are doubtful; see the notes after them.", "structure": {"cell": {"a": 7.4, "b": 5.938, "c": 5.465}, "sites": [["La", "2a", 0, 0.1776, 0], ["Mg", "4b", 0.2493, 0.3316, 0.4846], ["Nb", "2a", 0, 0.8056, 0.4797], ["N", "2a", 0, 0.1352, 0.5322], ["N", "2a", 0, 0.786, 0.1245], ["N", "4b", 0.2162, 0.6608, 0.6055]], "relaxed_in": "r²SCAN", "starting_structure": "a calculated one from the Alexandria database"}, "values": {"host_band_gap_eV": 3.96, "stable_charges": [3, 0, -1], "further_charges_may_be_stable": true, "transition_levels": [{"charges": "+3/0", "above_valence_band_eV": 1.53, "below_conduction_band_eV": 2.43}, {"charges": "0/-1", "above_valence_band_eV": 1.75, "below_conduction_band_eV": 2.21}]}, "ground_state": {"method": "r²SCAN", "program": "our DFT code", "energy_above_hull_meV_per_atom": 10, "magnetic_order": "none"}, "notes_on_the_results": {"notes": ["Charges from +3 to −1 were calculated, in a supercell of 64 atoms whose images lie 10.9 Å apart. There, at one mean-value k-point, away from Γ, VASP relaxed 18 defect structures with PBEsol, and then, with r²SCAN, the best at each charge that the defect held. A relaxation stops, often at its first step in the second functional, once it is predicted to gain under 4 meV more in the first or 8 meV in the second, and that gain is counted. One that runs out of steps may have up to 50 meV left. The size correction (after Kumagai and Oba) uses a static permittivity of 11.6 to 15.5 by axis. Of three sites it is on the one that is lowest at a charge of −1, by 0.33 and 0.53 eV in PBEsol. Its other charges were started only there, and on another site its levels may differ.", "As the Fermi level rises through the gap, the defect's charge goes from +3 to 0, then −1. (+3/0) lies 1.53 eV above the valence-band top and 2.43 eV below the conduction-band bottom. It takes more than one electron at once (negative U), and there the charge +2 lies 0.28 eV higher and +1 lies 0.71 eV higher. (0/−1) lies 1.75 eV above the valence-band top and 2.21 eV below the conduction-band bottom.", "Counting from the valence-band top, the study from r²SCAN's energies, in HSE06's gap of 3.5 eV, has (+3/0) at 1.06 eV; (0/−1) at 1.49 eV. That puts (+3/0) 2.44 eV and (0/−1) 2.02 eV below HSE06's conduction-band bottom.", "At a charge of −1, it has 1 Nb at 2.01 Å, 2 Mg at 2.24 Å and 2 La at 2.61 to 2.76 Å, where N had 1 Nb at 1.98 Å, 2 Mg at 2.20 Å and 2 La at 2.57 to 2.92 Å. At a charge of 0, with one unpaired electron and 49% of the atoms' spin on one C, it has 1 Nb at 2.08 Å, 2 Mg at 2.27 Å and 2 La at 2.58 to 2.87 Å, where N had 1 Nb at 1.98 Å, 2 Mg at 2.20 Å and 2 La at 2.57 to 2.92 Å. At a charge of +3, it has 1 N at 1.29 Å, where N had 1 Nb at 1.98 Å, 2 Mg at 2.20 Å and 1 La at 2.57 Å (of which 1 La is now 2.83 Å away, 2 Mg are now 2.42 Å away and 1 Nb is now 2.28 Å away), and one N atom has moved 1.6 Å towards the defect's site.", "At a charge of +3, DD-RSH-CAM leaves a force of 1.5 eV/Å, net of any in the perfect cell, on an atom, so that state might gain up to some tenths of an eV by relaxing.", "Much of the conduction-band bottom lies on La, whose 4f levels r²SCAN misplaces, so the defect's levels are less sure than usual.", "No charge more positive than +3 was calculated, though it may reach one, so a level may be missing. Only the nearest neighbours are listed, so longer bonds may be left out."]}, "run_times": {"this_property": ["Our DFT code, r²SCAN DFPT permittivity and Born charges with their ground state (16 atoms, 36 k-points, further k-points of its own for the field's response): 18 s on 16 vCPUs (AMD EPYC).", "Our DFT code, RPA@r²SCAN dielectric matrix at one q-point with its ground state (16 atoms, 2 k-points, 1,002 empty bands, 150 eV screening cutoff): 22 s on 16 vCPUs (Intel Xeon).", "Our DFT code, DD-RSH-CAM single point (16 atoms, 54 k-points): 82 s on 16 vCPUs (Intel Xeon).", "Our DFT code, DD-RSH-CAM's screened stand-in single point with band energies (16 atoms, 54 k-points, bands at 2 k-points): 2.3 min on 16 vCPUs (AMD EPYC).", "Our DFT code, r²SCAN single point (16 atoms, 36 k-points): 10 s on 4 vCPUs (AMD EPYC).", "Our DFT code, HSE06 single point with band energies (16 atoms, 54 k-points, bands at 2 k-points): 1.7 min on 16 vCPUs (Intel Xeon).", "Our DFT code, r²SCAN single point with band energies (16 atoms, 72 k-points, bands at 4 k-points): 28 s on 4 vCPUs (Intel Xeon).", "Our DFT code, r²SCAN DFPT Γ-point phonons, permittivity and Born charges with their ground state (16 atoms, 36 k-points, further k-points of its own for the field's response): 41 s on 16 vCPUs (Intel Xeon).", "pydefect, finite-size charge corrections, 30 runs: 2 to 5 s each on 4 vCPUs, summing to 85 s.", "Its runs, timed or not, include those on the perfect crystal, and the semilocal search for the defect's structures."]}}